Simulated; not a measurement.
{"formula": "Ge8Se7S", "space_group": "P-1", "property": "core-level shift in X-ray photoemission", "of": {"line": "S 2p", "reference": "2H-TaS₂, in space group 194"}, "method": {"name": "r²SCAN without spin–orbit coupling, with a core electron taken out of one atom in a supercell of 64 atoms, and the valence electrons relaxed (ΔSCF). Our own script subtracts the reference crystal's result", "program": "VASP 6.6.1, with our DFT code and pydefect 0.10.1 for a charged supercell's images", "known_error": "In our tests on 31 lines of mostly covalent crystals with a gap and no oxygen or halogen, it missed the measured shifts by 0.3 eV on average, usually too high, and by about 0.9 in diamond, AlN and ZnS, while in ionic oxides most shifts were about 1 eV too high."}, "notes": ["The hole leaves the supercell charged. The screening part includes a correction of +0.14 eV for its periodic images, with the electrons' permittivity of 12.0 to 13.1 that our DFT code gives in r²SCAN.", "Counted from the valence band's top, as the known error's measurements of such crystals are too, a shift tells as much of that top as of the atom's charge. Counted from the Fermi level, as most spectra are, the line would lie higher by up to that top's real distance from the conduction band. The top is r²SCAN's, whose error differs between kinds of state, so a small shift between two crystals with unlike tops may be the functional's.", "A positive shift is a higher binding energy than the reference's. The initial-state part is from the level's depth in the ground state, and the screening part is positive where the hole is screened less well than in the reference. Satellites, vibrations and surfaces are left out.", "The level's depth is from the crystal's own cell, and the screening part from two runs of the supercell with the same settings, with the hole and without. There the hole's atom is a species of its own, and the others may have softer PAW files.", "The reference was calculated at its measured structure."], "caution": "The crystal's structure or ground state is in some doubt; see the notes after the results.", "structure": {"cell": {"a": 8.805, "b": 8.805, "c": 11.539, "alpha": 73.81, "beta": 73.65, "gamma": 62.17}, "sites": [["Ge", "2i", 0.088, 0.2162, 0.1227], ["Ge", "2i", 0.0898, 0.4721, 0.6256], ["Ge", "2i", 0.1533, 0.0244, 0.8768], ["Ge", "2i", 0.1587, 0.7781, 0.3762], ["Ge", "2i", 0.3332, 0.7267, 0.6297], ["Ge", "2i", 0.3495, 0.4641, 0.1214], ["Ge", "2i", 0.4004, 0.2845, 0.8785], ["Ge", "2i", 0.409, 0.0274, 0.3754], ["Se", "2i", 0.0305, 0.5211, 0.1459], ["Se", "2i", 0.1023, 0.0964, 0.3512], ["Se", "2i", 0.1471, 0.1537, 0.6481], ["Se", "2i", 0.2808, 0.7701, 0.1469], ["Se", "2i", 0.358, 0.3437, 0.3496], ["Se", "2i", 0.3936, 0.4076, 0.6505], ["Se", "2i", 0.4698, 0.9778, 0.8529], ["S", "2i", 0.2156, 0.7361, 0.8467]], "relaxed_in": "r²SCAN+rVV10", "starting_structure": "an ordered model of a disordered alloy, made by putting other elements into a structure from the Materials Project or the Crystallography Open Database and relaxing it with the learned potential PET-OMat"}, "values": {"binding_energy_from_the_valence_band_top_eV": 161.5, "binding_energy_shift_eV": 0.69, "initial_state_part_eV": 0.63, "screening_part_eV": 0.06, "counted_from": "the valence band's top", "reference_counted_from": "the Fermi level"}, "ground_state": {"method": "r²SCAN+rVV10", "program": "our DFT code", "energy_above_hull_meV_per_atom": 30, "magnetic_order": "none"}, "notes_on_the_results": {"notes": ["The remaining notes are on the crystal's structure and ground state.", "At its size, the gap in r²SCAN+rVV10 is typically 20 to 40% too narrow, by our tests, and can be under half the real one."]}, "run_times": {"this_property": ["Our DFT code, r²SCAN DFPT permittivity and Born charges with their ground state (32 atoms, 48 k-points, 100-point k-mesh for the density and further k-points of its own for the field's response): 10 min on 32 vCPUs (AMD EPYC).", "pydefect, image-charge correction: 2 s on 4 vCPUs (Intel Xeon).", "Its runs, timed or not, include those on its reference."]}}